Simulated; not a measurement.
{"step": "SiCl2CH3* → SiClCH3* + Cl*", "face": "Cu(111)", "about": "Part of a network of reactions for the thermal atomic layer deposition of Cu on itself. The slab was cut from the crystal at rev-vdW-DF2's lattice (a = 3.608 Å), and is 6.2 Å thick, with its lowest 50% of atoms held. In rev-vdW-DF2's tests of this slab with Cl, CO and an adatom, a finer k-mesh than the energies' moved an energy of adsorption by up to 0.02 eV (1.4%), a wider cell (where the site was the same) by 0.03 eV (2.2%), and more held layers by 0.04 eV (3.0%), where the percentages are of those energies' mean size.", "method": "Plane-wave PAW DFT in our DFT code. rev-vdW-DF2 made the structures and vibrations, from starts that learned potentials proposed, and r²SCAN+rVV10, optB88-vdW and RPBE are single points on those structures. optB88-vdW is close kin to rev-vdW-DF2, so their agreement shows little, and RPBE has no dispersion, so it binds large fragments too weakly. A star marks what is adsorbed. Each fragment is alone in its cell on a clean face, where a film that grows is crowded and rough. Energies are electronic, with no zero-point energy unless they say so. The slab is Cu64, with its lowest 32 atoms held, in a cell of 0.90 nm² by 22.5 Å, with a dipole correction. Its k-mesh is 2×2 shifted for structures and 4×4 shifted for energies, which are extrapolated from a Gaussian smearing of 0.2 eV. Each energy had a search for lower electronic states. rev-vdW-DF2's also tested for a magnet, and the other methods have spin only where it found one. Wavenumbers are with the slab held still, so by the reduced mass the stretch of a bond to one of its atoms is too low, by up to about half where that atom is much the lighter. Reactants and products are each at their lowest found, and apart, from runs that aren't among those timed here. Atoms count as bonded within 1.22 times the sum of their covalent radii plus 0.1 Å, and hollows of different stacking aren't told apart.", "search": "The learned potential PET-MAD began 18 scans and 40 guesses with the bonds half made, and refined the lowest, which it also tried at 24 other places. Another learned potential climbed from 32 copies of the lowest tops. DFT tried 4 of the lowest paths, and a lower one may exist. Moves between sites and conformers are taken to be faster than the step. One calculator jumped between all these structures, which is the likely cause of any warning on its trajectory's energy.", "known_errors": ["Against 15 barriers of small molecules on Ru, Rh, Ir and NiAl, derived from measurements (three are those of functionals that match molecular beams, one of them RPBE), the mean absolute error was 0.41 eV (46% of the mean size) in rev-vdW-DF2, 0.50 (55%) in r²SCAN+rVV10, 0.35 (39%) in optB88-vdW and 0.16 (18%) in RPBE. On average rev-vdW-DF2 put the 7 from the gas 0.56 eV (77%) too low, the 5 splittings on the surface 0.29 eV (31%) too low and the 3 recombinations 0.28 eV (22%) too high. In rev-vdW-DF2, 29 differences between them of over 0.2 eV (0.87 on average) were 58% off, and 86% had the right sign. So rev-vdW-DF2 missed our pass mark (0.2 eV and 25%, with differences under 50% off and 85% right in sign). RPBE met it. Trends between faces are barely tested. No measured case had a halogen, a precursor or a large ligand, or was on Mo or a silicide.", "A random 162 steps were searched again on PET-MAD alone, about three times as hard and from another seed. In rev-vdW-DF2 its top was over 0.1 eV lower (about 14% of a typical barrier) in 24, and that much higher in 11. Only 10 of the lower ones were converged saddles that lead to the products, and those were at most 0.5 eV lower.", "As a test of the program alone, VASP made r²SCAN+rVV10 single points on the same structures for 1099 steps of smaller fragments without spin. Its barriers differed from our DFT code's by a mean 0.004 eV (0.6% of their mean size), and by at most 0.03."], "outcome": "The top is a saddle that was converged on DFT's forces, with a negative curvature along its mode. DFT relaxations from its two sides gave the structures before and after it. Those could stop at 0.05 eV/Å, so either may be a shelf and no true minimum.", "top_above_the_reactants_eV": {"rev-vdW-DF2": 0.25, "r²SCAN+rVV10": 0.21, "optB88-vdW": 0.29, "RPBE": 0.37, "range": "0.16 eV, 57% of their mean size (0.08 eV without RPBE)"}, "reaction_energy_eV": {"rev-vdW-DF2": 0.04, "r²SCAN+rVV10": -0.11, "optB88-vdW": 0.09, "RPBE": 0.13, "range": "0.24 eV, of values near zero (0.20 eV without RPBE)", "signs": "differ"}, "rates": {"about": "By transition-state theory, at kT/h over the highest in free energy of the top and the two sides, with no tunnelling, diffusion or count of equivalent paths. Where two fragments meet, a constant is per site, and is to be multiplied by both coverages. The adsorbate's atoms vibrate harmonically on a rigid slab, with imaginary modes and those under 50 cm⁻¹ raised to that, which understates the entropy of what is loosely bound.", "°C": [200, 300, 400], "forward": {"rev-vdW-DF2_zero_point_change_to_the_top_eV": -0.03, "rev-vdW-DF2_prefactor_over_the_top_at_300_°C_per_s": "4.2e+12", "log10_rate_constant_per_s": {"rev-vdW-DF2": [10.2, 10.6, 10.9], "r²SCAN+rVV10": [10.6, 11.0, 11.3], "optB88-vdW": [9.8, 10.3, 10.7], "RPBE": [8.9, 9.6, 10.0], "range": [1.7, 1.4, 1.3], "range_without_RPBE": [0.8, 0.7, 0.6]}}, "backward": {"rev-vdW-DF2_zero_point_change_to_the_top_eV": 0.0, "rev-vdW-DF2_prefactor_over_the_top_at_300_°C_per_s": "2.9e+12", "log10_rate_constant_per_s": {"rev-vdW-DF2": [10.2, 10.6, 10.9], "r²SCAN+rVV10": [9.1, 9.7, 10.1], "optB88-vdW": [10.4, 10.8, 11.1], "RPBE": [9.9, 10.4, 10.7], "range": [1.3, 1.1, 1.0], "range_without_RPBE": [1.3, 1.1, 1.0]}}}, "in_rev-vdW-DF2": {"apart": {"SiCl2CH3*": "Si to 3 Cu", "SiClCH3*": "Si to 3 Cu", "Cl*": "Cl to 3 Cu"}, "along_the_path": {"before": {"eV_against_the_top_on_the_structures_mesh": -0.25, "parting_Si5–Cl6_Å": 2.15, "bonded": "Si to 3 Cu"}, "top": {"eV_against_the_top_on_the_structures_mesh": 0.0, "parting_Si5–Cl6_Å": 2.84, "bonded": "Si to 2 Cu; Cl to 3 Cu"}, "after": {"eV_against_the_top_on_the_structures_mesh": -0.18, "parting_Si5–Cl6_Å": 4.23, "bonded": "Si to 3 Cu; Cl to 3 Cu"}}, "at_the_top": {"bonds_to_the_slab_Å": {"Si5–Cu(s)": [2.3, 2.38], "Cl6–Cu(s)": [2.46, 2.49, 2.59]}, "own_bonds_Å": {"C1–H2": 1.1, "C1–H3": 1.1, "C1–H4": 1.1, "C1–Si5": 1.88, "Si5–Cl7": 2.11}, "bader_charge_e": -0.25, "bader_charges_e": {"C1": -0.73, "H2": 0.03, "H3": 0.04, "H4": 0.04, "Si5": 1.61, "Cl6": -0.52, "Cl7": -0.73}, "work_function_eV": {"clean": 5.02, "with_it": 4.78}, "d_band_centre_of_the_bonded_atoms_when_clean_eV": -2.44, "largest_move_of_a_slab_atom_Å": 0.06, "wavenumbers_cm-1": "49i 25 47 72 74 103 126 140 169 198 262 460 673 726 773 1219 1381 1383 2933 3009 3035", "structure_Å": "C1 0.00 0.00 3.31; H2 -0.95 0.36 2.90; H3 0.59 0.87 3.64; H4 -0.19 -0.65 4.18; Si5 0.99 -0.89 1.99; Cl6 -0.99 -2.92 2.04; Cl7 2.44 -1.95 3.09; Cu(s) 0.39 -2.09 0.02; Cu(s) 1.65 0.11 0.03; Cu(s) -0.91 -4.36 0.05; Cu(s) -2.22 -2.09 0.04"}}, "run_times": ["a search for a fragment's poses with the learned potential PET-MAD (71 atoms): 596 s on 16 vCPUs (Intel Xeon).", "a search for a step's saddles with the learned potential PET-MAD (71 atoms): 1,002 s on 16 vCPUs (Intel Xeon).", "rev-vdW-DF2 search for a saddle and its ends in our DFT code, with the learned potential PET-MAD choosing the steps, 2 runs (71 atoms): 435 to 641 s each on 16 vCPUs (AMD EPYC).", "rev-vdW-DF2 relaxation of a slab in our DFT code (64 atoms): 33 s on 16 vCPUs (AMD EPYC).", "rev-vdW-DF2 single point on a slab in our DFT code, with a search for lower electronic states, 3 runs (64 to 71 atoms): 61 to 637 s each on 16 vCPUs (AMD EPYC, Intel Xeon).", "r²SCAN+rVV10 single point on a slab in our DFT code, with a search for lower electronic states, 2 runs (64 to 71 atoms): 156 to 451 s each on 16 vCPUs (AMD EPYC, Intel Xeon).", "optB88-vdW single point on a slab in our DFT code, with a search for lower electronic states, 2 runs (64 to 71 atoms): 51 to 85 s each on 16 vCPUs (AMD EPYC).", "RPBE single point on a slab in our DFT code, with a search for lower electronic states, 2 runs (64 to 71 atoms): 42 to 156 s each on 16 vCPUs (AMD EPYC, Intel Xeon).", "searches for saddles and their ends with a learned potential, and not DFT (71 atoms): 21 s on one shared H100.", "rev-vdW-DF2 force constants of an adsorbate by finite differences in our DFT code, 2 runs (71 atoms): 658 to 902 s each on 16 vCPUs (Intel Xeon)."]}